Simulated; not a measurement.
{"formula": "Cu2Ga2SeS3", "space_group": "C2", "property": "elastic stiffness", "method": {"name": "r²SCAN, from the stresses under strains of about 1% with the atoms relaxed, at 0 K", "program": "dft", "known_error": "In our tests of r²SCAN on semiconductors and insulators without moments, the bulk modulus was typically 6% from the measured one (167 crystals), and the shear modulus 4%, mostly too high (57)."}, "notes": ["The constants are the independent ones, in Voigt's notation, with x along a and y in the plane of a and b.", "The first three moduli are a polycrystal's, as Hill's means of Reuss's and Voigt's bounds, and they give the sound speeds and the Debye temperature. The hydrostatic bulk modulus is a single crystal's, in the limit of zero pressure. The minimum conductivity is Cahill's estimate of what vibrations alone would carry in the same solid fully disordered, at high temperature, and isn't the crystal's.", "An elastically stable crystal can still have unstable vibrations.", "The remaining notes are on the crystal's structure and ground state.", "r²SCAN puts Cu's and Ag's filled d levels too high, so such a compound's gap is typically 0.6 to 1.1 eV too narrow, and can close."], "values": {"bulk_modulus_GPa": 81.4, "shear_modulus_GPa": 37.4, "young_modulus_GPa": 97.3, "poisson_ratio": 0.3, "elastically_stable": true, "elastic_constants_GPa": {"C11": 131, "C12": 66.1, "C13": 47.9, "C22": 111, "C23": 65.0, "C33": 132, "C44": 50.5, "C55": 33.2, "C66": 52.1, "C15": -13.2, "C25": 0.4, "C35": 14.6, "C46": -1.0}, "density_g_per_cm3": 4.74, "hydrostatic_bulk_modulus_GPa": 81.4, "bulk_modulus_bounds_GPa": [81.4, 81.4], "shear_modulus_bounds_GPa": [34.6, 40.2], "universal_anisotropy_index": 0.81, "bulk_over_shear_modulus": 2.18, "young_moduli_along_x_y_z_GPa": [83.8, 63.5, 85.1], "linear_compressibilities_along_x_y_z_per_TPa": [3.97, 4.24, 4.08], "longitudinal_sound_speed_km_per_s": 5.26, "transverse_sound_speed_km_per_s": 2.81, "mean_sound_speed_km_per_s": 3.14, "debye_temperature_K": 348, "minimum_lattice_thermal_conductivity_W_per_m_K": 0.84}, "structure": {"cell": {"a": 11.927, "b": 5.38, "c": 5.398, "beta": 116.68}, "sites": [["Cu", "4c", 0.1324, 0, 0.868], ["Ga", "4c", 0.1267, 0.4803, 0.3825], ["Se", "2a", 0, 0.7442, 0], ["S", "2b", 0, 0.2351, 0.5], ["S", "4c", 0.2498, 0.2353, 0.2522]], "relaxed_in": "r²SCAN", "starting_structure": "a calculated one from the Open Quantum Materials Database"}, "ground_state": {"method": "r²SCAN", "program": "dft", "energy_above_hull_meV_per_atom": 5, "magnetic_order": "none"}, "run_times": {"this_property": ["r²SCAN relaxation in a fixed cell for the elastic constants, 9 runs (8 atoms, 128 k-points): from 10 s (3 steps) to 64 s (5 steps) on 16 vCPUs, summing to 5.7 min."]}}